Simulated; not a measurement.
{"formula": "La2Ag3Al5", "space_group": "P-4m2", "property": "orbital make-up of the electronic states", "method": {"name": "r²SCAN, with Löwdin's projections of the states", "program": "our DFT code", "known_error": "In our tests on 61 crystals, our DFT code and VASP agreed within 0.05 eV on a centre and 1 point on a share nine times in ten, but another choice of orbitals often changes a share by 10 to 60% of itself, and typically moves a centre by 0.1 eV, or by 0.3 for an early metal's d and 0.7 for a metal's p."}, "notes": ["Our DFT code projects the states on free atoms' orbitals, made orthogonal by Löwdin's method, and our own script averages over energy, so counts and shares are approximate.", "A shell's centre is the mean energy of the middle 80% of its filled states, over all its element's atoms, and its marks are the means around their 10% and 90% points. Its count includes its share of the bonds, so a formally empty shell has one too.", "Energies are from the Fermi level, and states are counted down to −12 eV, or −17 for La 5d and Al 3p. A shell may have gaps between its marks, so its centre is a mean and needn't be a level. Weight in a distant band can pull a mark far out, and the centre too.", "Densities of states are of both spins, and are converged to about 5%, except beside narrow peaks and in dips. Those at the Fermi level are averaged over about 0.1 eV, so beside a steep edge they take in its tail.", "The rest of the states lies in shells that aren't named, such as most elements' outer s, or in no orbital, as between the atoms. Most metals' empty p shells aren't projected on, so their neighbours' counts and shares take in part of that weight.", "The d shell of La is wide enough to take in part of the neighbours' states, so its weight in the filled states and at the Fermi level can be too high.", "The f shell of La is empty in the free atom, so its count is mixed in from other states, and its weight in the filled states and at the Fermi level depends much on the projection."], "values": {"filled_shells": {"La 5d": {"electrons_per_atom": 2.2, "centre_eV": -2.16, "lower_mark_eV": -5.9, "upper_mark_eV": -0.3}, "La 4f": {"electrons_per_atom": 0.2, "centre_eV": -1.57, "lower_mark_eV": -4.9, "upper_mark_eV": -0.2}, "Ag 4d": {"electrons_per_atom": 9.8, "centre_eV": -5.24, "lower_mark_eV": -6.1, "upper_mark_eV": -3.9}, "Al 3p": {"electrons_per_atom": 2.2, "centre_eV": -2.98, "lower_mark_eV": -6.7, "upper_mark_eV": -0.6}}, "states_at_the_fermi_level_per_eV_per_atom": 0.54, "mean_states_per_eV_per_atom_in_ranges_from_the_fermi_level": {"−1.5 to 0 eV": 0.43, "−0.3 to 0 eV": 0.47, "0 to 0.3 eV": 0.49, "0 to 1.5 eV": 0.51}, "shares_at_the_fermi_level_percent": {"La 5d": 39, "Al 3p": 33, "La 4f": 4, "Ag 4d": 4, "the rest": 21}, "states_at_the_fermi_level_per_eV_per_atom_of_its_element": {"La 5d": 1.06, "La 4f": 0.1, "Ag 4d": 0.066, "Al 3p": 0.36}}, "structure": {"cell": {"a": 4.378, "c": 11.248}, "sites": [["La", "2g", 0, 0.5, 0.2615], ["Ag", "1a", 0, 0, 0], ["Ag", "2g", 0, 0.5, 0.8595], ["Al", "1b", 0.5, 0.5, 0], ["Al", "1c", 0.5, 0.5, 0.5], ["Al", "1d", 0, 0, 0.5], ["Al", "2g", 0, 0.5, 0.6352]], "relaxed_in": "r²SCAN", "starting_structure": "a calculated one from the Alexandria database"}, "ground_state": {"method": "r²SCAN", "program": "our DFT code", "energy_above_hull_meV_per_atom": 87, "magnetic_order": "none"}, "notes_on_the_results": {"notes": ["Within 1.5 eV of the Fermi level the density of states, per eV and atom and averaged over about 0.1 eV, is highest (0.90) at the upper end of that range. Within 1.5 eV of the Fermi level it is lowest (0.24) at +0.90 eV.", "The remaining notes are on the crystal's structure and ground state.", "Another structure of this formula, one from Alexandria in space group Ibam, lies 81 meV per atom below the crystal."]}, "run_times": {"this_property": ["Our DFT code, r²SCAN single point with density of states (10 atoms, 256 k-points, 1,350-point k-mesh for the density of states): 48 s on 16 vCPUs (Intel Xeon)."]}}